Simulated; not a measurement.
{"formula": "Li2ThSnSe4", "space_group": "P2/m", "property": "spin–orbit splittings at the band edges", "method": {"name": "r²SCAN with spin–orbit coupling", "program": "dft", "known_error": "In our tests on 11 semiconductors with no atom heavier than tellurium, r²SCAN's split-off energies were typically 5% under the measured ones (in Carrier and Wei, arXiv:cond-mat/0403409), while its gaps are usually too narrow, and its spin splittings have had only one test against measurement (Sakano et al., arXiv:1205.3005)."}, "notes": ["The bands, and so the gap, were made self-consistent with spin–orbit coupling, with no atom moved.", "The crystal has an inversion, which with time reversal keeps every level twofold, so no band's spins are split.", "Coordinates of k are in the reciprocal axes of the conventional cell."], "caution": "The crystal's structure or ground state is in some doubt; see the notes after the results.", "structure": {"cell": {"a": 6.805, "b": 4.201, "c": 7.332, "beta": 110.22}, "sites": [["Li", "1a", 0, 0, 0], ["Li", "1f", 0, 0.5, 0.5], ["Th", "1e", 0.5, 0.5, 0], ["Sn", "1g", 0.5, 0, 0.5], ["Se", "2m", 0.2409, 0, 0.7528], ["Se", "2n", 0.2413, 0.5, 0.2373]], "relaxed_in": "r²SCAN+rVV10", "starting_structure": "a calculated one from the Alexandria database"}, "values": {"r²SCAN_gap_without_the_coupling_eV": 1.01, "r²SCAN_gap_with_the_coupling_eV": 1.0, "valence_top_at": "zone-boundary point k = (0, 0.5, 0)", "conduction_bottom_at": "Γ", "valence_spin_splitting_meV": 0, "valence_spin_splitting_coefficient_α_eV_Å": 0, "conduction_spin_splitting_meV": 0, "conduction_spin_splitting_coefficient_α_eV_Å": 0}, "ground_state": {"method": "r²SCAN+rVV10", "program": "dft", "energy_above_hull_meV_per_atom": 51, "magnetic_order": "none"}, "notes_on_the_results": {"notes": ["Without the coupling, neither edge is a threefold level that lies clear of the other bands, so no split-off energy is given.", "The remaining notes are on the crystal's structure and ground state.", "At its size, the gap in r²SCAN+rVV10 is typically 20 to 40% too narrow, by our tests, and can be under half the real one."]}, "run_times": {"this_property": ["r²SCAN single point, 2 runs (8 atoms): 11 s (48 k-points) and 23 s (200 k-points) on 4 vCPUs (Intel Xeon).", "r²SCAN single point with band energies, 3 runs (8 atoms, 48 k-points): from 10 s (bands at 121 k-points) to 16 s (bands at 43 k-points) on 4 vCPUs, summing to 40 s.", "r²SCAN+SOC single point with band energies (8 atoms, 48 k-points, with a search for the band edges over many further k-points): 12 s on 16 vCPUs (Intel Xeon).", "Together these used 8.1 vCPU-minutes."]}}